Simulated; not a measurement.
{"formula": "Rb2ZnSe2", "space_group": "Ibam", "property": "refractive index and optical absorption", "method": {"name": "r²SCAN+rVV10 by independent particles, moved to HSE06's gap, without excitons, local fields, phonons or spin–orbit coupling", "program": "dft", "known_error": "In our tests on 54 crystals with direct gaps over 1.2 eV, it missed the refractive index measured below the gap by 3% on average, while Abbe numbers were about a quarter too high, and absorption near the edge was often only half the measured."}, "notes": ["The onsets share the error of HSE06's gap. In our tests on 150 semiconductors to which it gave 1 to 4 eV, HSE06 missed the measured gap by 0.3 eV on average, and was up to about 1 eV too narrow in ionic ones.", "The remaining notes are on the crystal's structure and ground state.", "The gap in r²SCAN+rVV10 is typically 20 to 30% too narrow, by our tests."], "caution": "Some of these results are doubtful; see the notes after them.", "values": {"refractive_index_at_long_wavelengths": 2.05, "electronic_permittivity": 4.19, "refractive_index_at_589_nm": 2.14, "refractive_index_at_589_nm_by_polarisation": {"along a": 2.11, "along b": 2.12, "along c": 2.2}, "birefringence_at_long_wavelengths": 0.085, "birefringence_at_589_nm": 0.097, "abbe_number": 14, "onset_of_direct_absorption_at_1_per_μm_eV": 3.24, "onset_above_band_gap_eV": 0.07, "onset_of_direct_absorption_at_10_per_μm_eV": 4.1, "direct_absorption_at_589_nm_per_μm": 0, "efficiency_of_an_ideal_solar_cell_0.5_μm_thick_by_direct_absorption_percent": 2.5}, "structure": {"cell": {"a": 7.098, "b": 13.625, "c": 6.515}, "sites": [["Rb", "8j", 0.1713, 0.3548, 0], ["Zn", "4a", 0, 0, 0.25], ["Se", "8j", 0.1834, 0.1008, 0]], "relaxed_in": "r²SCAN+rVV10", "starting_structure": "a calculated one, made by putting other elements into a structure from the Materials Project or the Crystallography Open Database and relaxing it with the learned potential PET-OMat"}, "ground_state": {"method": "r²SCAN+rVV10", "program": "dft", "energy_above_hull_meV_per_atom": 0, "magnetic_order": "none"}, "notes_on_the_results": {"notes": ["Every transition is moved up by 0.51 eV, which makes the least direct gap 3.20 eV, as in HSE06. The band gap in HSE06 is 3.17 eV, and without phonons nothing is absorbed between the two.", "The transition across r²SCAN+rVV10's least direct gap, at Γ, is allowed: its Kane energy 2|p|²/m is 4.87 eV, as a mean over polarisations (7.3 along a, 7.3 along b and 0.00 along c). That is summed over the 2 transitions within about 0.03 eV of the lowest. Another strong transition lies only 0.09 eV higher, and isn't counted.", "Some polarisation reaches 1 per μm at 3.22 eV, and at 3.31 eV all of them do, a spread of 0.09 eV. By axis, it is first reached at 3.22 eV along a, 3.23 eV along b and 3.31 eV along c.", "Up to 10 eV, the mean ε₂, smoothed by 0.1 eV, has a peak of 8.7 at 5.7 eV.", "Sunlight (AM1.5G) offers 1.1 mA/cm² above the band gap of 3.17 eV, of which a film 500 nm thick on a mirror, with no reflection at its front, absorbs 1.0. With only the radiative loss of a perfect absorber with that gap, a film's efficiency would be 2.5%.", "Spin–orbit coupling, which is left out, narrows the band gap by 0.09 eV, and may move the onsets by as much."]}, "run_times": {"this_property": ["HSE06 single point with band energies (10 atoms, 32 k-points, bands at 4 k-points): 11 s on 16 vCPUs (AMD EPYC).", "r²SCAN+rVV10 single point with independent-particle optics (10 atoms, 48 k-points, 117 bands, k·p interpolation between the k-points): 72 s on 4 vCPUs (Intel Xeon).", "r²SCAN+rVV10 single point with independent-particle optics (10 atoms, 48 k-points, 1 k-point for the optics, 23 empty bands): 36 s on 4 vCPUs (Intel Xeon).", "Together these used 10 vCPU-minutes."]}}